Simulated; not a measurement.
{"title": "HF splitting its H–F bond, from starts over Ti and O, on bare anatase TiO₂(001)", "sort": "an etchant's dissociation", "process": "chemical etching, by neutral molecules or atoms in a vacuum, with no ions, light or solvent", "equation": "the surface + HF(g) → F (on 1 Ti) + H (on 1 O), with the surface's Ti91–O101 parted", "notation": "A star marks an atom that is bound to the rest of the solid, a dot a dangling bond, and (g) one molecule or atom in the gas.", "surface": "bare anatase TiO₂(001).", "molecules": ["HF, hydrogen fluoride"], "series": [{"series": "A molecule parts over two of the surface's atoms (the proton's relay: none; the surface: bare anatase TiO₂(001); the atoms to which its halves are drawn: Ti and O)", "what_changes": "the etchant", "here": "HF"}, {"series": "A molecule parts over two of the surface's atoms (the etchant: HF; the proton's relay: none; the atoms to which its halves are drawn: a cation and O)", "what_changes": "the surface and its site", "here": "bare anatase TiO₂(001); Ti and O"}, {"series": "A molecule parts over two of the surface's atoms (the etchant: HF; the proton's relay: none; the surface: bare anatase TiO₂(001); the atoms to which its halves are drawn: Ti and O; the earlier steps' gas: HF)", "what_changes": "the number of earlier steps on that atom", "here": "0"}], "method": {"slab": "The slab was cut from the bulk crystal, with 4 trilayers, of which the lowest 2 are held. Its back is bare and relaxed. For this record DFT relaxed all but the 54 held atoms of the slab's 108 (Ti₃₆O₇₂), in a periodic cell of 11.33 by 11.33 Å at 90° (1.28 nm²) that is 25 Å high.", "dft": "Plane-wave PAW DFT, with a cutoff of 570 eV (around which the plane waves fade out), a 2×2 mesh of k-points shifted from Γ by 0.5 and 0.5 of a step, Gaussian smearing of 0.01 eV and a dipole correction. Each gas is one molecule in a box, at the same cutoff. Structures were converged on r²SCAN+rVV10's own forces, to 0.03 eV/Å unless a doubt says otherwise, by our optimiser, in which a learned potential only chooses the next point. Each energy is then a single point with a search for lower electronic states, magnetic ones included. The values in HSE06-D3(BJ), rev-vdW-DF2, RPBE and ωB97M-V are such single points on r²SCAN+rVV10's structures, and not those methods' own minima or saddles. RPBE has no dispersion term, so can put a state that dispersion binds, as it does a large adsorbed molecule, far too high.", "search": "Paths were searched with the potential PET-MAD (PET-MAD-S 1.6, learned from r²SCAN without spin), with D3(BJ) added. From 2 choices of reacting atoms it relaxed 80 poses with the bonds half made, tried to climb from 16 of them to saddles, and drove the bonds from 10 other starts, and found 10 paths, repeats included. One of the lowest paths was then tried in DFT. A lower path, or another reaction altogether, may exist. Any barrier between the gas and the path's start wasn't searched for in DFT. Beside those counts, a second search from 35 new starts, with another learned potential, offered DFT two further paths.", "zero_point_terms": "They are harmonic, from the vibrations of 9 atoms at and around the reacting bonds, with all the others held."}, "known_errors": ["This sort of step hasn't been checked against measurements. Where 17 saddles from the same search were set against experiments, mostly for small molecules on silicon and metals, r²SCAN+rVV10's energy from the gas was off by 0.38 eV on average (70% of their mean size), and too low in 16.", "In a random 44 steps with a whole barrier, a harder search from another seed moved that by a mean 0.04 eV (3%), and lowered no highest saddle by over 0.05 eV, but in two it found only a barrier 0.3 or 0.5 eV (5 or 48%) higher. Of eight with a partial or stray path, it lowered one by 1.05 eV (75% of those barriers' mean). Of 11 with no barrier, it gave a saddle in one. ", "Energies are electronic ones, extrapolated to no smearing, with no zero-point, thermal or entropy terms and no spin–orbit coupling. They hold for this slab and coverage, and the slab's size wasn't varied for this case."], "doubts": ["This slab is the plain cut, which leaves out any reconstruction of the real clean face. An adsorbate can open its strained Ti–O–Ti bridges."], "reacting_bonds": {"mechanism_searched": "The molecule's F is drawn towards Ti, but may end elsewhere. Its H is drawn towards O, but may end elsewhere.", "site_and_mechanism": "over two bonded atoms", "bonds_to_break": ["F109–H110"], "pairs_that_the_search_drew_together": ["Ti91–F109", "O101–H110"]}, "outcome": "No barrier was found along this path. DFT followed it downhill to the reacted state. It starts 0.21 eV below the reactants apart, with the gas's nearest atom 2.4 Å from one of the surface's.", "values": [{"quantity": "barrier from the path's start to its end", "definition": "No saddle was found, in r²SCAN+rVV10. The other methods didn't test that.", "eV": {"r²SCAN+rVV10": 0.0}}, {"quantity": "reaction energy", "definition": "The energy of the path's end less that of the reactants apart. It's negative where the step releases energy. The product is the minimum in which this path ends, and may not be the lowest.", "eV": {"r²SCAN+rVV10": -2.65, "HSE06-D3(BJ)": -2.69, "rev-vdW-DF2": -2.4, "RPBE": -2.16, "ωB97M-V": -2.59}, "agreement": "The slab's 4 methods with dispersion agree on the sign, and span 0.29 eV, or 11% of r²SCAN+rVV10's value. RPBE, without dispersion, has the same sign as r²SCAN+rVV10.", "zero_point_term_to_add_eV": {"r²SCAN+rVV10": 0.11}}], "notes": ["A separate search over sites and conformers found no product of this equation alone that lies more than 0.05 eV below this path's."], "states": {"about": "All of these are r²SCAN+rVV10's, unless a key names another method. An atom's number is its place in the cell, and a bonded neighbour is any atom within about 1.3 times the sum of the covalent radii, which at a saddle can be a mere contact. Energies count from the surface before the step, with any arriving gas far away. Stiff vibrations are the harmonic ones above 1300 cm⁻¹, of the atoms around the reacting bonds alone. A slab's gap and edges are those of the whole thin slab at its k-points, surface states and underside included, so they aren't the material's own. Those points omit Γ, so they can overstate even the slab's gap, and serve only to compare states. Where a molecule has no bound empty level, its LUMO is a state of its box. The dipole is the whole cell's, and is positive where its positive end is on top.", "in_order": [{"state": "the surface before the step", "is": "a minimum", "bonded_neighbours_Å": {"Ti91": "O100 1.74, O73 1.92, O88 1.94, O82 1.94, O101 2.19", "O101": "Ti92 1.74, Ti91 2.19"}, "bader_charges_e": {"Ti91": 2.29, "O101": -1.1}, "gap_eV": {"r²SCAN+rVV10": 2.63, "HSE06-D3(BJ)": 3.79}, "band_edges_from_the_vacuum_eV": {"r²SCAN+rVV10": {"highest_filled": -6.86, "lowest_empty": -4.22}, "HSE06-D3(BJ)": {"highest_filled": -7.54, "lowest_empty": -3.76}}, "dipole_e_Å": -0.01}, {"state": "the arriving gas", "is": "a molecule of HF", "lengths_Å": {"F109–H110": 0.92}, "stiff_vibrations_per_cm": [4095], "bonded_neighbours_Å": {"F109": "H110 0.92", "H110": "F109 0.92"}, "bader_charges_e": {"F109": -0.72, "H110": 0.72}, "homo_lumo_gap_eV": {"r²SCAN+rVV10": 9.73, "HSE06-D3(BJ)": 10.74}}, {"state": "the path's start", "is": "no minimum, but the point from which DFT's free relaxation began, as the potential's search placed it", "energy_eV": -0.21, "lengths_Å": {"F109–H110": 0.93, "Ti91–F109": 3.89, "O101–H110": 2.42}}, {"state": "the path's end", "is": "a minimum", "energy_eV": -2.65, "lengths_Å": {"F109–H110": 1.66, "Ti91–F109": 1.81, "O101–H110": 0.98}, "stiff_vibrations_per_cm": [3508], "bonded_neighbours_Å": {"Ti91": "O100 1.76, O82 1.93, O88 1.93, O73 2.02, F109 1.81", "O101": "H110 0.98, Ti92 1.76", "F109": "Ti91 1.81", "H110": "O101 0.98"}, "bader_charges_e": {"Ti91": 2.34, "O101": -1.14, "F109": -0.68, "H110": 0.66, "sum over the atoms from the gas": -0.02}, "gap_eV": {"r²SCAN+rVV10": 2.63, "HSE06-D3(BJ)": 3.78}, "dipole_e_Å": -0.32, "other_bonds_since_the_reactants": "Ti91–O101 parted"}]}, "structures": {"about": "Positions in Å of the reacting groups and the atoms that hold them, with the vacuum along +z. The minima and saddles are r²SCAN+rVV10's. The slab is periodic in its plane, so two bonded atoms may be printed a cell apart.", "the path's start": "O73 11.30 1.74 11.69; O82 13.18 2.04 13.25; O88 9.43 2.04 13.24; Ti91 11.30 1.77 13.61; Ti92 11.31 5.60 13.62; O100 11.30 0.12 14.13; O101 11.30 3.98 14.29; F109 11.12 2.83 17.34; H110 11.16 3.44 16.64", "the path's end": "O73 11.32 1.66 11.68; O82 13.15 1.95 13.25; O88 9.49 1.95 13.25; Ti91 11.32 1.53 13.69; Ti92 11.32 6.09 13.73; O100 11.32 -0.14 14.24; O101 11.32 5.13 15.21; F109 11.32 2.51 15.21; H110 11.32 4.16 15.35"}, "run_times": ["search for the step's paths with the learned potential PET-MAD and D3(BJ) (110 atoms): 1,003 s on 16 vCPUs (Intel Xeon).", "starts for a second search with the learned potential PET-MAD and D3(BJ) (110 atoms): 528 s on 8 vCPUs (AMD EPYC).", "searches for saddles and their ends with a learned potential, and not DFT (110 atoms): 17 s on one shared H100.", "single points on a second search's paths with the learned potential PET-MAD and D3(BJ) (110 atoms): 146 s on 4 vCPUs (AMD EPYC).", "r²SCAN+rVV10 relaxation, with the learned potential PET-MAD choosing the steps, 3 runs (108 to 110 atoms): 108 to 388 s each on 16 vCPUs (AMD EPYC, Intel Xeon).", "r²SCAN+rVV10 single point, with a search for lower electronic states, 5 runs (108 to 110 atoms): 252 to 929 s each on 16 vCPUs (AMD EPYC, Intel Xeon).", "r²SCAN+rVV10 relaxation of a molecule in the DFT code, with the learned potential PET-MAD choosing the steps (2 atoms): 11 s on 8 vCPUs (AMD EPYC).", "r²SCAN+rVV10 single point of a molecule in the DFT code, with a search for lower electronic states (2 atoms): 17 s on 8 vCPUs (AMD EPYC).", "r²SCAN+rVV10 search for saddles and their ends in the DFT code, with the learned potential PET-MAD choosing the steps (110 atoms): 1,176 s on 16 vCPUs (Intel Xeon).", "search for the lowest product with the learned potential PET-MAD and D3(BJ) (110 atoms): 560 s on 16 vCPUs (AMD EPYC).", "rev-vdW-DF2 single point of a molecule in the DFT code, with a search for lower electronic states (2 atoms): 9 s on 8 vCPUs (AMD EPYC).", "RPBE single point of a molecule in the DFT code, with a search for lower electronic states (2 atoms): 6 s on 8 vCPUs (AMD EPYC).", "HSE06-D3(BJ) single point of a molecule in the DFT code, with a search for lower electronic states (2 atoms): 12 s on 8 vCPUs (AMD EPYC).", "ωB97M-V single point of a molecule in the DFT code, with a search for lower electronic states (2 atoms): 30 s on 8 vCPUs (AMD EPYC).", "rev-vdW-DF2 single point, with a search for lower electronic states, 2 runs (108 to 110 atoms): 184 to 222 s each on 16 vCPUs (Intel Xeon, Intel Xeon 6975P-C).", "RPBE single point, with a search for lower electronic states, 2 runs (108 to 110 atoms): 99 to 105 s each on 16 vCPUs (AMD EPYC, Intel Xeon).", "HSE06-D3(BJ) single point, with a search for lower electronic states, 2 runs (108 to 110 atoms): 35 to 36 s each on one H100.", "ωB97M-V single point, with a search for lower electronic states, 2 runs (108 to 110 atoms): 85 to 104 s each on one H100.", "r²SCAN+rVV10 force constants by finite differences in the DFT code, 2 runs (108 to 110 atoms): 757 to 2,106 s each on 16 vCPUs (AMD EPYC, Intel Xeon).", "r²SCAN+rVV10 force constants by finite differences in the DFT code (2 atoms): 25 s on 8 vCPUs (AMD EPYC)."]}